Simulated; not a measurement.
{"formula": "BaSrCuS3", "space_group": "Cmcm", "property": "lattice thermal conductivity", "of": {"temperature_K": 300}, "method": {"name": "harmonic phonons by finite displacements in r²SCAN+rVV10", "program": "Our DFT code for the forces and phonopy 4.13 for the interpolation, with our own scripts for the force constants and sums", "known_error": "In our tests of r²SCAN, 11 of 136 crystals with a measured structure had an imaginary mode, and in 7 crystals whose lowest mode was at 20i to 73i cm⁻¹, VASP's lay within 9 cm⁻¹ of it."}, "notes": ["The electrons are smeared by 0.15 eV, which weakens any anomaly that comes from the Fermi surface.", "The k-points can move a metal's low modes far: in our tests a denser mesh raised one by half in one metal, and made a large imaginary one real in another.", "The spectrum is that of this magnetic state, and weak moments that the real metal lacks could hide an instability.", "Wavevectors q are in the reciprocal axes of the conventional cell. After ≡ comes the shortest equivalent one."], "caution": "Some of these results are doubtful; see the notes after them.", "structure": {"cell": {"a": 4.152, "b": 12.881, "c": 11.277}, "sites": [["Ba", "4c", 0, 0.2571, 0.25], ["Sr", "4a", 0, 0, 0], ["Cu", "4c", 0, 0.5376, 0.25], ["S", "4c", 0, 0.9495, 0.25], ["S", "8f", 0, 0.3551, 0.5846]], "relaxed_in": "r²SCAN+rVV10", "starting_structure": "a calculated one from the Alexandria database"}, "values": {"conductivity_W_per_m_K": null}, "ground_state": {"method": "r²SCAN+rVV10", "program": "our DFT code", "energy_above_hull_meV_per_atom": 108, "magnetic_order": "antiferromagnetic"}, "notes_on_the_results": {"notes": ["No conductivity was calculated, since the Boltzmann equation needs every phonon to be real.", "The imaginary modes weren't calculated again with more k-points, although too few can make one where the bands are steep.", "There are imaginary modes at 1 of the 6 wavevectors that were calculated. The lowest calculated mode is 39i cm⁻¹ at the zone-boundary point q = (1, 0, 0) ≡ (0, 1, 0). It has 59% of its kinetic energy on Ba, 22% on Sr and 17% on S. Ba moves furthest. So in r²SCAN the crystal would distort at 0 K, but that functional can invent such a mode in a magnetic metal. In our test it gave a stable ferromagnet (hcp Co) a mode of about 250i cm⁻¹ in two codes, where PBEsol has a real one at 266 cm⁻¹.", "The remaining notes are on the crystal's structure and ground state.", "DFT often gives a metal weak moments that the real one lacks, so this one's may not be real."]}, "run_times": {"this_property": ["Our DFT code, r²SCAN+rVV10 single point, 56 runs (spin-polarised): from 20 s (12 atoms, 192 k-points) to 4.0 min (24 atoms, 96 k-points) on 16 vCPUs, summing to 2.0 h.", "phonopy, phonon spectrum and thermal properties from given force constants (12 atoms): 1 s on 4 vCPUs (AMD EPYC).", "phonopy, phonon density of states from given force constants (12 atoms): 2 s on 4 vCPUs (AMD EPYC).", "Together these used 32 vCPU-hours."]}}